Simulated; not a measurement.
{"formula": "Sc8FeAl2", "space_group": "C2/m", "property": "plasma frequency and Fermi velocity", "method": {"name": "r²SCAN", "program": "The DFT code and BoltzTraP2 26.3.1", "known_error": "In our tests on 28 metals, its plasma frequencies missed the measured ones by 13% in the median and were mostly too high, most of all in the magnets Fe and FeSn, at 1.7 and 2.6 times the measured."}, "notes": ["BoltzTraP2 interpolated the bands from 1796 irreducible k-points. The sums over the Fermi surface are at 300 K, without spin–orbit coupling. The plasma frequency is Drude's, unscreened. All electrons are taken to have one mean free path λ, which isn't calculated. Correlations that make electrons heavier are left out.", "These are the figures of the magnetic order that is given, and can change much with that order.", "The remaining notes are on the crystal's structure and ground state.", "r²SCAN puts the magnetic metals Cr, Fe and Co too low in energy beside many of their compounds, so one that has been made can seem unstable, most of all where that element is among its competing phases.", "r²SCAN can give a metal moments that are too large, or that the real one lacks, and can choose the wrong order."], "caution": "The crystal's structure or ground state is in some doubt; see the notes after the results.", "structure": {"cell": {"a": 16.169, "b": 4.725, "c": 6.207, "beta": 96.48}, "sites": [["Sc", "4i", 0.0895, 0, 0.3913], ["Sc", "4i", 0.1597, 0, 0.9159], ["Sc", "4i", 0.2849, 0, 0.373], ["Sc", "4i", 0.4717, 0, 0.2208], ["Fe", "2a", 0, 0, 0], ["Al", "4i", 0.3406, 0, 0.8296]], "relaxed_in": "r²SCAN", "starting_structure": "a calculated one from the Alexandria database"}, "values": {"plasma_frequency_eV": 1.69, "rms_fermi_velocity_1e5_m_per_s": 1.83, "resistivity_times_mean_free_path_1e-16_ohm_m2": 33.5, "lowest_plasma_frequency_eV": 1.34, "highest_plasma_frequency_eV": 1.91, "resistivity_times_mean_free_path_along_best_axis_1e-16_ohm_m2": 26.8, "resistivity_times_mean_free_path_along_worst_axis_1e-16_ohm_m2": 50.6, "spin_polarisation_of_current_percent": 40}, "ground_state": {"method": "r²SCAN", "program": "dft", "energy_above_hull_meV_per_atom": 84, "magnetic_order": "ferrimagnetic", "kind_of_order_is_decided_in_this_method": false}, "notes_on_the_results": {"notes": ["The plasma frequency is 1.91 eV at 14° from c, 1.75 at 14° from the normal to the bc plane and 1.34 along b, with a root mean square of 1.69.", "The resistivity times λ is 26.8 × 10⁻¹⁶ Ω m² at 16° from c, 30.9 at 16° from the normal to the bc plane and 50.6 along b, with a harmonic mean of 33.5.", "The mean plasma frequency is 1.41 eV for the majority spin and 0.93 eV for the minority spin, which add in squares. In these sums the two spins have 0.41 and 0.29 states per eV and atom, with root-mean-square velocities of 2.00 and 1.56 × 10⁵ m/s. With one relaxation time, the current's spin polarisation is 40%, in favour of the majority spin.", "The remaining notes are on the crystal's structure and ground state.", "The magnetic order is undecided, since the lowest states are too close to rank with confidence."]}, "run_times": {"this_property": ["r²SCAN single point with band energies, 9 runs (11 atoms, 392 k-points, spin-polarised): from 35 s (bands at 94 k-points) to 1.9 min (bands at 599 k-points) on 16 vCPUs, summing to 11 min.", "BoltzTraP2, band interpolation and Boltzmann transport, 4 runs (11 atoms, 17 bands): from 6 s (94 irreducible k-points) to 21 s (1,796 irreducible k-points) on 4 vCPUs (AMD EPYC), summing to 40 s.", "Together these used 3.0 vCPU-hours."]}}